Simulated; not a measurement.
{"formula": "Y3Rh4B4C3", "space_group": "I4/mmm", "property": "orbital make-up of the electronic states", "method": {"name": "r²SCAN, with Löwdin's projections of the states", "program": "our DFT code", "known_error": "In our tests on 61 crystals, our DFT code and VASP agreed within 0.05 eV on a centre and 1 point on a share nine times in ten, but another choice of orbitals often changes a share by 10 to 60% of itself, and typically moves a centre by 0.1 eV, or by 0.3 for an early metal's d and 0.7 for a metal's p."}, "notes": ["Our DFT code projects the states on free atoms' orbitals, made orthogonal by Löwdin's method, and our own script averages over energy, so counts and shares are approximate.", "A shell's centre is the mean energy of the middle 80% of its filled states, over all its element's atoms, and its marks are the means around their 10% and 90% points. Its count includes its share of the bonds, so a formally empty shell has one too.", "Energies are from the Fermi level, and states are counted down to −12 eV, or −17 for Y 4d, B 2p and C 2p. A shell may have gaps between its marks, so its centre is a mean and needn't be a level. Weight in a distant band can pull a mark far out, and the centre too.", "Densities of states are of both spins, and are converged to about 5%, except beside narrow peaks and in dips. Those at the Fermi level are averaged over about 0.1 eV, so beside a steep edge they take in its tail.", "The rest of the states lies in shells that aren't named, such as most elements' outer s, or in no orbital, as between the atoms. Most metals' empty p shells aren't projected on, so their neighbours' counts and shares take in part of that weight.", "The d shell of Y is wide enough to take in part of the neighbours' states, so its weight in the filled states and at the Fermi level can be too high."], "values": {"filled_shells": {"Y 4d": {"electrons_per_atom": 1.7, "centre_eV": -2.91, "lower_mark_eV": null, "upper_mark_eV": -0.6}, "Rh 4d": {"electrons_per_atom": 8.2, "centre_eV": -2.66, "lower_mark_eV": -5.6, "upper_mark_eV": -0.6}, "B 2p": {"electrons_per_atom": 2.4, "centre_eV": -4.48, "lower_mark_eV": -8.5, "upper_mark_eV": -1.7}, "C 2p": {"electrons_per_atom": 3.3, "centre_eV": -2.87, "lower_mark_eV": -7.2, "upper_mark_eV": -0.6}}, "states_at_the_fermi_level_per_eV_per_atom": 0.33, "mean_states_per_eV_per_atom_in_ranges_from_the_fermi_level": {"−1.5 to 0 eV": 0.85, "−0.3 to 0 eV": 0.42, "0 to 0.3 eV": 0.29, "0 to 1.5 eV": 0.2}, "shares_at_the_fermi_level_percent": {"Rh 4d": 51, "C 2p": 19, "Y 4d": 12, "B 2p": 11, "the rest": 7}, "states_at_the_fermi_level_per_eV_per_atom_of_its_element": {"Y 4d": 0.19, "Rh 4d": 0.58, "B 2p": 0.13, "C 2p": 0.3}}, "structure": {"cell": {"a": 3.727, "c": 25.872}, "sites": [["Y", "2a", 0, 0, 0], ["Y", "4e", 0, 0, 0.298], ["Rh", "8g", 0, 0.5, 0.1015], ["B", "4e", 0, 0, 0.1475], ["B", "4e", 0, 0, 0.4424], ["C", "2b", 0, 0, 0.5], ["C", "4e", 0, 0, 0.2054]], "relaxed_in": "r²SCAN", "starting_structure": "a calculated one from the Open Quantum Materials Database"}, "ground_state": {"method": "r²SCAN", "program": "our DFT code", "energy_above_hull_meV_per_atom": 29, "magnetic_order": "none"}, "notes_on_the_results": {"notes": ["Part of Y 4d lies far down, among the s bands, which pull its lower mark down to −9.2 eV, so that isn't given as a value.", "Within 1.5 eV of the Fermi level the density of states, per eV and atom and averaged over about 0.1 eV, is highest (1.12) at −1.35 eV. It stays above half of that from −1.73 to −0.33 eV, which reaches beyond those 1.5 eV. Within 1.5 eV of the Fermi level it is lowest (0.13) at +1.20 eV."]}, "run_times": {"this_property": ["Our DFT code, r²SCAN single point with density of states (14 atoms, 10×10×10 k-mesh, 18×18×18 k-mesh for the density of states): 42 s on 16 vCPUs (AMD EPYC)."]}}